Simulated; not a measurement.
{"capacitor": "A film of tetragonal (P4mm) PbZr₀.₅Ti₀.₅O₃ (001), 16 cation planes thick, ending in (Zr,Ti)O₂ below and PbO above, at the polar bulk's lattice, between Ag(001) electrodes", "model": "It's a periodic stack at 0 K, which starts as one domain with abrupt, coherent interfaces, though the search may move their outermost anions. One slab of the electrode joins the film's top to the next image's bottom, which shorts the capacitor. The cell's area is 31.8 Å², each plane has 2 of the film's cations, and the electrodes are strained onto it. The alloy is one ordered arrangement, with the same composition in every layer, so its gap can differ from a random alloy's. All but three planes at each face of the film move sideways as one, so in its middle the octahedra can't tilt, nor the film polarise in its plane. Each electrode is centred on the fourfold axis of a simple perovskite's cell, and the stack is held to whatever symmetry it has.", "method": "Plane-wave PAW DFT in VASP 6.6.1 at 520 eV, with 3 irreducible k-points, Gaussian smearing of 0.15 eV and no spin. For each face the learned potential PET-MAD proposed structures, from the registries that keep a simple perovskite's fourfold axis, at one orientation of the electrode. Where it found several low ones, they were ranked by three DFT steps each, in a film of 9 cation planes whose middle was held as in the bulk. The whole stack's atoms and its third cell vector were then relaxed in r²SCAN+rVV10, with PET-MAD proposing the steps. Every other method is a single point on that structure. A barrier is the distance from the Fermi level to the film's band edge, extrapolated to its outermost cations along the straight line of the electrostatic potential at its middle's atoms, whose slope is the field. In a polar (001) fluorite that line is fitted with a tail from each face, which falls to 31% a plane, so its field is the one that the middle would have without the faces' distortions. r²SCAN+rVV10's edges are those of a crystal that repeats the film's middle, on a Γ-centred mesh and without spin–orbit coupling. Each other method's edges are those, moved by its difference from r²SCAN+rVV10 in the bulk. r²SCAN+rVV10, PBEsol, LDA and RPBE, whose gaps are too small, are each self-consistent in the whole stack, as is TASK, whose gap is wider. The values with HSE06's edges keep r²SCAN+rVV10's potential and Fermi level in the stack. HSE06's shift of the bulk's edges is calculated with the PAW file Pb_d, and everything else with Pb_d_GW. The polarisation is the Berry phase of the crystal that repeats the middle, and the displacement field adds the electrons' response to the film's field, by PBEsol's optical permittivity. A layer's offset is null where it lacks a fifth or more of the bulk's anions. A contact is a pair within 1.2 times the sum of its covalent radii, and isn't a bond where anions lie between two metals.", "known_errors": "These ideal interfaces miss our marks against measured ones, which are rough, oxidised and full of defects. Our 52 barriers with HSE06's edges are a mean of 0.6 eV (28%) off, counting three that we couldn't calculate as wholly wrong, and their changes between electrodes 0.47 eV (94%), with 71% of signs right. In GaN the Fermi level always came out too near the valence band, by up to 1.2 eV. In our own tests, HSE06 in the whole stack differed from its edges alone by a mean of 0.15 eV, and by up to 0.7 (25%). An electrode twice as thick moved two stacks' barriers by up to 0.07 eV (3%), and Quantum ESPRESSO matched VASP's PBEsol barriers to a mean of 0.01 eV (under 1%). The barriers' changes on switching also miss our mark. Eight are a mean of 0.7 eV (130%) from measured ones, which is worse than guessing no change. SrRuO₃'s screening length on BaTiO₃ is 2.1 and 3.4 times two measured ones. An electrode twice as thick moved two stacks' changes by 0.05 eV (14 and 10%). The four built-in voltages that we checked against measurements were a mean of 1.3 V (about 190%) off, and two had the wrong sign. These energies have no measured values to be checked against. Faces of nearly the same energy can have very different barriers, and the search can miss a lower one. Between HfO₂, Hf₀.₅Zr₀.₅O₂ and ZrO₂ on one electrode, beyond the usual shift between those films, 30% of the barriers differed by over 0.25 eV (14% of their mean), and the worst by 2.5 eV, which can reverse the change on switching. So such a difference may come from the face that was found, and not from the film or electrode.", "numerical_checks": {"polarised_upwards": "The relaxation took 7 DFT points, and left a largest force of 0.020 eV/Å. A single point with spin ended with no moment over 0.05 µB. A finer k-mesh moves PBEsol's barriers by up to 0.101 eV (4.2% of its gap), and the voltage across the film from -0.679 to -0.651 V (by 4%).", "polarised_downwards": "The relaxation took 10 DFT points, and left a largest force of 0.023 eV/Å. A single point with spin ended with no moment over 0.05 µB. A finer k-mesh moves PBEsol's barriers by up to 0.075 eV (3.1% of its gap), and the voltage across the film from 1.219 to 1.196 V (by 2%)."}, "doubts": ["Some of these results are doubtful; see the notes after them."], "the_film's_bulk": {"lattice": "stress-free", "atoms_in_its_cell": 10, "that_cell's_r²SCAN+rVV10_edges_A": [5.64, 5.64, 4.257], "angles_deg": [90.0, 90.0, 90.0], "gaps_eV": {"r²SCAN+rVV10": 2.8, "PBEsol": 2.39, "LDA": 2.34, "RPBE": 2.49, "TASK": 3.41, "HSE06": 3.51}, "the_polar_phase's_r²SCAN+rVV10_polarisation_across_the_film_uC_per_cm2": 84.5, "its_PBEsol_optical_permittivity": 6.25}, "the_electrodes": {"crystal": "fcc Ag", "face": "Ag(001)", "r²SCAN+rVV10_bulk_a_b_c_A": [4.084, 4.084, 4.084], "principal_strains_to_fit_the_film_percent": [-2.4, -2.4], "atomic_planes": 5, "atoms_in_its_first_plane": {"Ag": 4}}, "on_switching": {"about": "Each electrode keeps one registry in both polarities, but its bonding can change. Symmetry holds its faces, which may be at a saddle point. The effective screening length is ε₀ times the barrier's change over the displacement field's, and is negative where that bonding outweighs the imperfect screening.", "the_bottom_electrode": {"electron_barrier_with_the_polarisation_pointing_away_less_towards_it_eV": {"r²SCAN+rVV10": 1.67, "PBEsol": 1.58, "LDA": 1.57, "RPBE": 1.6, "TASK": 1.85, "the_methods_agree_in_sign": "yes", "PBEsol_on_a_finer_k-mesh": 1.53}, "r²SCAN+rVV10_effective_screening_length_A": 0.098}, "the_top_electrode": {"electron_barrier_with_the_polarisation_pointing_away_less_towards_it_eV": {"r²SCAN+rVV10": 0.27, "PBEsol": 0.31, "LDA": 0.33, "RPBE": 0.33, "TASK": 0.32, "the_methods_agree_in_sign": "yes", "PBEsol_on_a_finer_k-mesh": 0.31}, "r²SCAN+rVV10_effective_screening_length_A": 0.016}, "built-in_voltage_as_the_top's_electron_barrier_less_the_bottom's_interpolated_to_no_displacement_field_V": {"r²SCAN+rVV10": 0.26, "PBEsol": 0.3, "LDA": 0.3, "RPBE": 0.29, "TASK": 0.24, "the_methods_agree_in_sign": "yes"}, "mean_of_the_two_electron_barriers_upwards_less_downwards_eV": {"r²SCAN+rVV10": 0.7, "PBEsol": 0.63, "LDA": 0.62, "RPBE": 0.64, "TASK": 0.76, "the_methods_agree_in_sign": "yes"}, "energy_polarised_upwards_less_downwards_J_per_m2": {"r²SCAN+rVV10": -1.06, "PBEsol": -1.04, "LDA": -0.94, "RPBE": -1.45, "the_methods_agree_in_sign": "yes", "PBEsol_on_a_finer_k-mesh": -1.02}, "r²SCAN+rVV10_voltage_on_the_top_electrode_that_would_make_both_equally_stable_to_first_order_V": 0.7}, "polarised_upwards": {"outcome": "It stays polar, with 94% of the bulk's polarisation across its middle.", "between_the_outermost_cation_planes_A": 31.96, "barriers_at_the_bottom_and_top_eV": {"HSE06's edges on r²SCAN+rVV10's line-up": {"for_electrons": [2.3, 1.55], "for_holes": [1.23, 1.97]}, "r²SCAN+rVV10": {"for_electrons": [1.99, 1.24], "for_holes": [0.82, 1.57]}, "PBEsol": {"for_electrons": [1.75, 1.07], "for_holes": [0.65, 1.33]}, "LDA": {"for_electrons": [1.7, 1.02], "for_holes": [0.65, 1.33]}, "RPBE": {"for_electrons": [1.79, 1.08], "for_holes": [0.71, 1.42]}, "TASK": {"for_electrons": [2.28, 1.39], "for_holes": [1.14, 2.03]}, "PBEsol_on_a_finer_k-mesh": {"for_electrons": [1.65, 1.0], "for_holes": [0.75, 1.4]}}, "upward_field_in_the_film_MV_per_cm": {"r²SCAN+rVV10": -2.3, "PBEsol": -2.1, "LDA": -2.1, "RPBE": -2.2, "TASK": -2.8}, "r²SCAN+rVV10_in_the_middle": {"upward_polarisation_of_its_structure_at_no_field_uC_per_cm2": 79.7, "upward_displacement_field_uC_per_cm2": 78.4, "strain_across_the_film_percent": -0.4}, "r²SCAN+rVV10_cation_planes_from_the_bottom": {"height_A": [0.0, 2.25, 4.19, 6.51, 8.43, 10.76, 12.67, 15.0, 16.91, 19.24, 21.15, 23.48, 25.4, 27.72, 29.64, 31.96], "cations'_offset_above_their_layer's_anions_A": [0.38, 0.4, 0.34, 0.45, 0.34, 0.45, 0.34, 0.45, 0.33, 0.45, 0.33, 0.45, 0.34, 0.45, 0.34, 0.43], "that_offset_in_the_bulk_A": [0.36, 0.48, 0.36, 0.48, 0.36, 0.48, 0.36, 0.48, 0.36, 0.48, 0.36, 0.48, 0.36, 0.48, 0.36, 0.48], "states_at_the_Fermi_level_per_eV_and_cation": [0.0079, 0.00095, 0.00049, 1.6e-05, 2.5e-05, 4.3e-07, 1.7e-06, 5.5e-08, 1.4e-06, 7.5e-07, 2.2e-05, 4.6e-05, 0.00069, 0.0023, 0.014, 0.089], "cations'_mean_Bader_charge_e": [2.4, 1.41, 2.46, 1.4, 2.46, 1.4, 2.46, 1.4, 2.46, 1.4, 2.46, 1.4, 2.46, 1.4, 2.45, 0.99]}, "r²SCAN+rVV10_interfaces": {"bottom": {"outermost_cations_to_the_electrode's_first_plane_A": 2.58, "that_plane's_buckling_A": 0.0, "outermost_non-metals'_heights_beyond_those_cations_A": {"O": [0.38, 0.38, 0.38, 0.38]}, "contacts_from_the_film_to_the_electrode": [{"pair": "O–Ag", "per_nm2": 12.6, "shortest_and_mean_A": [2.21, 2.21]}, {"pair": "Zr–Ag", "per_nm2": 12.6, "shortest_and_mean_A": [3.24, 3.24]}, {"pair": "Ti–Ag", "per_nm2": 12.6, "shortest_and_mean_A": [3.28, 3.28]}], "Bader_charge_of_the_electrode's_nearer_half_e_per_nm2": 2.28, "outermost_non-metals'_mean_Bader_charges_e": {"O": -1.22}, "search": "Of 8 structures relaxed on PET-MAD, no other was distinct and low enough to try in DFT."}, "top": {"outermost_cations_to_the_electrode's_first_plane_A": 2.44, "that_plane's_buckling_A": 0.0, "outermost_non-metals'_heights_beyond_those_cations_A": {"O": [-0.52, -0.33]}, "contacts_from_the_film_to_the_electrode": [{"pair": "Pb–Ag", "per_nm2": 25.2, "shortest_and_mean_A": [3.15, 3.15]}], "Bader_charge_of_the_electrode's_nearer_half_e_per_nm2": -0.87, "outermost_non-metals'_mean_Bader_charges_e": {"O": -1.2}, "search": "PET-MAD relaxed 8 structures, and DFT tried 2. In J/m² over the chosen one, as the mean of both polarities, they had 0.00, 0.05 in r²SCAN+rVV10, roughly, and 0.00, 0.08 on PET-MAD."}}, "r²SCAN+rVV10_structure": {"formula": "Ti8O48Zr8Pb16Ag20", "cell_A": [[5.64, 0.0, 0.0], [0.0, 5.64, 0.0], [2.82, 2.82, 45.351]], "only_these_atoms_are_printed": "those from 0.7 Å inside the outermost cations' planes to 3.7 Å outside", "atoms_x_y_z_A": "Ag 4.23 4.22 -2.58; Ag 1.41 4.22 -2.58; Ag 4.23 1.41 -2.58; Ag 1.41 1.41 -2.58; O 1.36 4.18 -0.38; O 1.36 1.46 -0.38; O 4.28 1.46 -0.38; O 4.28 4.18 -0.38; Zr 2.82 0.00 -0.03; Ti 0.00 2.82 0.03; O 0.00 2.82 31.44; O 2.82 0.00 31.63; Pb 0.00 0.00 31.96; Pb 2.82 2.82 31.96; Ag 1.41 1.41 34.40; Ag 4.23 1.41 34.40; Ag 1.41 4.23 34.40; Ag 4.23 4.23 34.40"}}, "polarised_downwards": {"outcome": "It stays polar, with 89% of the bulk's polarisation across its middle.", "between_the_outermost_cation_planes_A": 31.36, "barriers_at_the_bottom_and_top_eV": {"HSE06's edges on r²SCAN+rVV10's line-up": {"for_electrons": [0.63, 1.82], "for_holes": [2.9, 1.7]}, "r²SCAN+rVV10": {"for_electrons": [0.32, 1.52], "for_holes": [2.49, 1.3]}, "PBEsol": {"for_electrons": [0.17, 1.39], "for_holes": [2.24, 1.02]}, "LDA": {"for_electrons": [0.13, 1.34], "for_holes": [2.22, 1.01]}, "RPBE": {"for_electrons": [0.19, 1.41], "for_holes": [2.31, 1.09]}, "TASK": {"for_electrons": [0.42, 1.71], "for_holes": [2.99, 1.7]}, "PBEsol_on_a_finer_k-mesh": {"for_electrons": [0.12, 1.31], "for_holes": [2.29, 1.09]}}, "upward_field_in_the_film_MV_per_cm": {"r²SCAN+rVV10": 3.8, "PBEsol": 3.9, "LDA": 3.9, "RPBE": 3.9, "TASK": 4.1}, "r²SCAN+rVV10_in_the_middle": {"upward_polarisation_of_its_structure_at_no_field_uC_per_cm2": -75.0, "upward_displacement_field_uC_per_cm2": -72.9, "strain_across_the_film_percent": -0.9}, "r²SCAN+rVV10_cation_planes_from_the_bottom": {"height_A": [0.0, 1.9, 4.18, 6.09, 8.39, 10.31, 12.61, 14.53, 16.84, 18.75, 21.06, 22.97, 25.27, 27.17, 29.48, 31.36], "cations'_offset_above_their_layer's_anions_A": [-0.36, -0.38, -0.31, -0.41, -0.31, -0.42, -0.31, -0.42, -0.31, -0.42, -0.31, -0.42, -0.3, -0.41, -0.31, -0.73], "that_offset_in_the_bulk_A": [-0.36, -0.48, -0.36, -0.48, -0.36, -0.48, -0.36, -0.48, -0.36, -0.48, -0.36, -0.48, -0.36, -0.48, -0.36, -0.48], "states_at_the_Fermi_level_per_eV_and_cation": [0.32, 0.014, 0.011, 0.00013, 0.00043, 6.2e-06, 2.2e-05, 6.7e-07, 1.7e-06, 2.5e-06, 2.3e-05, 4.9e-05, 0.00054, 0.0013, 0.014, 0.046], "cations'_mean_Bader_charge_e": [2.28, 1.4, 2.46, 1.4, 2.46, 1.4, 2.46, 1.4, 2.46, 1.4, 2.46, 1.4, 2.46, 1.4, 2.44, 1.3]}, "r²SCAN+rVV10_interfaces": {"bottom": {"outermost_cations_to_the_electrode's_first_plane_A": 2.41, "that_plane's_buckling_A": 0.0, "outermost_non-metals'_heights_beyond_those_cations_A": {"O": [-0.36, -0.36, -0.36, -0.36]}, "contacts_from_the_film_to_the_electrode": [{"pair": "Ti–Ag", "per_nm2": 12.6, "shortest_and_mean_A": [3.13, 3.13]}, {"pair": "Zr–Ag", "per_nm2": 12.6, "shortest_and_mean_A": [3.13, 3.13]}], "Bader_charge_of_the_electrode's_nearer_half_e_per_nm2": -1.52, "outermost_non-metals'_mean_Bader_charges_e": {"O": -1.26}, "search": "Of 8 structures relaxed on PET-MAD, no other was distinct and low enough to try in DFT."}, "top": {"outermost_cations_to_the_electrode's_first_plane_A": 2.52, "that_plane's_buckling_A": 0.0, "outermost_non-metals'_heights_beyond_those_cations_A": {"O": [0.38, 1.07]}, "contacts_from_the_film_to_the_electrode": [{"pair": "O–Ag", "per_nm2": 12.6, "shortest_and_mean_A": [2.47, 2.47]}, {"pair": "Pb–Ag", "per_nm2": 25.2, "shortest_and_mean_A": [3.22, 3.22]}], "this_face_has_reacted": "The electrode took 1 of the film's O in each cell, against 2 of its cations in a plane.", "Bader_charge_of_the_electrode's_nearer_half_e_per_nm2": 2.25, "outermost_non-metals'_mean_Bader_charges_e": {"O": -1.18}, "search": "PET-MAD relaxed 8 structures, and DFT tried 2. In J/m² over the chosen one, as the mean of both polarities, they had 0.00, 0.05 in r²SCAN+rVV10, roughly, and 0.00, 0.08 on PET-MAD."}}, "r²SCAN+rVV10_structure": {"formula": "O48Pb16Ti8Zr8Ag20", "cell_A": [[5.64, 0.0, 0.0], [0.0, 5.64, 0.0], [2.82, 2.82, 44.655]], "only_these_atoms_are_printed": "those from 0.7 Å inside the outermost cations' planes to 3.7 Å outside", "atoms_x_y_z_A": "Ag 4.24 4.22 -2.41; Ag 1.40 4.22 -2.41; Ag 4.24 1.42 -2.41; Ag 1.40 1.42 -2.41; Zr 2.82 0.00 -0.01; Ti 0.00 2.82 0.01; O 4.28 1.46 0.36; O 4.28 4.18 0.36; O 1.36 4.18 0.36; O 1.36 1.46 0.36; Pb 0.00 0.00 31.36; Pb 2.82 2.82 31.36; O 2.82 0.00 31.74; O 0.00 2.82 32.43; Ag 1.41 1.41 33.88; Ag 4.23 1.41 33.88; Ag 1.41 4.23 33.88; Ag 4.23 4.23 33.88"}}, "notes_on_the_results": {"doubts": ["With the film polarised upwards, a finer k-mesh moves PBEsol's barriers by up to 0.101 eV (4.2% of its gap), and the voltage across the film from -0.679 to -0.651 V (by 4%).", "With the film polarised downwards, the top face reacted in the search and isn't abrupt, as the electrode took 1 of the film's O in each cell, against 2 of its cations in a plane.", "With the film polarised downwards, in PBEsol, LDA and RPBE a band edge at a face is within 0.3 eV of the Fermi level or past it, which may pin those methods there."]}, "run_times": ["r²SCAN+rVV10 relaxation of the film's bulk crystal in VASP (10 atoms): 1,257 s on 32 vCPUs (AMD EPYC).", "r²SCAN+rVV10, PBEsol, LDA, RPBE, TASK band edges of the film's bulk crystal in VASP (10 atoms): 85 s on 32 vCPUs (Intel Xeon).", "r²SCAN+rVV10, HSE06 band edges of the film's bulk crystal in VASP (10 atoms): 693 s on 32 vCPUs (Intel Xeon).", "r²SCAN+rVV10 Berry phases and PBEsol optical permittivity of the film's bulk crystal in VASP (10 atoms): 936 s on 32 vCPUs (AMD EPYC).", "r²SCAN+rVV10 relaxation of an electrode's bulk crystal in VASP (4 atoms): 285 s on 16 vCPUs (AMD EPYC).", "search for an interface's structure with the learned potential PET-MAD, 4 runs (54 to 56 atoms): 39 to 44 s each on 8 vCPUs (AMD EPYC).", "first relaxation of a capacitor with the learned potential PET-MAD, 4 runs (64 to 100 atoms): 14 to 20 s each on 8 vCPUs (AMD EPYC).", "r²SCAN+rVV10 relaxation of a capacitor in VASP, with steps from PET-MAD, 5 runs (64 to 100 atoms): 1,203 to 4,399 s each on 32 vCPUs (AMD EPYC, Intel Xeon).", "r²SCAN+rVV10 single point of a capacitor in VASP, with Bader charges by critic2, 2 runs (100 atoms): 699 to 732 s each on 32 vCPUs (Intel Xeon).", "PBEsol, LDA, RPBE single points of a capacitor in VASP, 2 runs (100 atoms): 627 to 1,085 s each on 32 vCPUs (AMD EPYC, Intel Xeon).", "PBEsol single point of a capacitor in VASP, 2 runs (100 atoms): 709 to 962 s each on 32 vCPUs (AMD EPYC).", "r²SCAN+rVV10 single point of a capacitor with spin in VASP, 2 runs (100 atoms): 1,672 to 2,253 s each on 32 vCPUs (AMD EPYC, Intel Xeon).", "TASK single point of a capacitor in VASP, 2 runs (100 atoms): 744 to 839 s each on 32 vCPUs (AMD EPYC, Intel Xeon).", "r²SCAN+rVV10 band edges and Berry phase of a crystal that repeats the film's middle in VASP, 2 runs (10 atoms): 73 to 79 s each on 32 vCPUs (Intel Xeon)."]}